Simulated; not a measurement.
{"formula": "PdZrF6", "space_group": "Fm-3m", "property": "band gap and magnetic moments under pressure", "method": {"name": "r²SCAN, from cells of slightly less and more volume with the shape and atoms relaxed, at 0 K", "program": "dft", "known_error": "In our tests of r²SCAN on nine mostly stiff crystals without moments, the gap's dE/d ln V was on average 1.0 eV from the measured one and its dE/dP 7 meV per GPa, though a soft crystal's error per GPa can be many times that, and those tests say nothing of a magnet's slopes."}, "notes": ["The remaining notes are on the crystal's structure and ground state.", "r²SCAN can choose the wrong magnetic order, or give one to a crystal that really has none."], "caution": "Some of these results are doubtful; see the notes after them.", "values": {"gap_slope_with_pressure_meV_per_GPa": -4.3, "gap_slope_with_log_volume_eV": 0.35, "least_direct_gap_slope_with_log_volume_eV": 0.34, "log_moment_slope_with_log_volume": 0.02, "hydrostatic_bulk_modulus_GPa": 81.9}, "structure": {"cell": {"a": 8.348}, "sites": [["Pd", "4a", 0, 0, 0], ["Zr", "4b", 0.5, 0.5, 0.5], ["F", "24e", 0.2591, 0, 0]], "relaxed_in": "r²SCAN", "starting_structure": "a calculated one from the Alexandria database"}, "ground_state": {"method": "r²SCAN", "program": "dft", "energy_above_hull_meV_per_atom": 46, "band_gap_eV": 2.68, "magnetic_order": "antiferromagnetic"}, "notes_on_the_results": {"notes": ["With 2% less and more volume (steps of 0.02 in ln V), and the shape and atoms relaxed, in the same magnetic order, the pressure changes by +1.72 and −1.55 GPa, which is a bulk modulus of 81.9 GPa.", "The r²SCAN gap changes by −8 meV when squeezed and by +6 meV when stretched, so dE/d ln V is 0.35 eV and dE/dP is −4.3 meV per GPa.", "The gap stays direct, so the least direct gap has nearly the same slope.", "The integral of the spin density's size, which is 0.25 μB per atom, changes by −0.04% when squeezed and by +0.04% when stretched, so d ln m/d ln V is 0.02.", "Its elastic constants didn't settle whether the structure is mechanically stable, and these results are for it with its symmetry kept.", "A slope of under 1 eV in the volume is within the method's error, so even its sign is unsure.", "The remaining notes are on the crystal's structure and ground state.", "Another structure of this formula, one from the Materials Project in space group R-3, lies 6 meV per atom below the crystal.", "Without a U, the gap in r²SCAN of a compound with moments on an open d shell can be several times too narrow."]}, "run_times": {"this_property": ["r²SCAN relaxation in a fixed cell, 5 runs (16 atoms, 196 k-points, spin-polarised): from 13 s (2 steps) to 17 s (3 steps) on 16 vCPUs (AMD EPYC), summing to 75 s.", "r²SCAN single point with band energies, 3 runs (16 atoms, 196 k-points, bands at 21 k-points, spin-polarised): 9 to 12 s each on 16 vCPUs (AMD EPYC), summing to 30 s.", "Together these used 28 vCPU-minutes."]}}